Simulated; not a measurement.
{"formula": "BaPdO3", "space_group": "P6_3/mmc", "property": "effective masses", "method": {"name": "r²SCAN without spin–orbit coupling or phonons, as the bare bands' conductivity masses, averaged over each edge's carriers at 300 K", "program": "The DFT code and BoltzTraP2 26.3.1"}, "notes": ["A carrier's mass is the harmonic mean over directions.", "The distance to the next band is the least at one k-point, among the states within 0.1 eV of the edge.", "Coordinates of k are in the reciprocal axes of the conventional cell.", "The remaining notes are on the crystal's structure and ground state.", "In our tests on compounds of Rh, Ir, Pd, Pt or Au with oxygen or a halogen, the gap in r²SCAN was typically 30 to 50% narrower than HSE06's, which may itself be too wide."], "caution": "Some of these results are doubtful; see the notes after them.", "values": {"electron_mass_mₑ": 1.3, "electron_masses_by_direction_mₑ": {"in the ab plane": 1.8, "along c": 0.79}, "electron_density_of_states_mass_mₑ": 4.1, "effective_density_of_conduction_states_at_300_K_per_cm3": 2.1e+20, "conduction_bottom_at": "near k = (0.5, 0, 0.37)", "distance_to_the_next_conduction_band_eV": 0.01, "hole_mass_mₑ": 3.6, "hole_masses_by_direction_mₑ": {"in the ab plane": 5.9, "along c": 2.0}, "hole_density_of_states_mass_mₑ": 11, "effective_density_of_valence_states_at_300_K_per_cm3": 9.6e+20, "valence_top_at": "near k = (0.29, 0, 0)", "distance_to_the_next_valence_band_eV": 0.0}, "structure": {"cell": {"a": 5.703, "c": 5.257}, "sites": [["Ba", "2c", "1/3", "2/3", 0.25], ["Pd", "2a", 0, 0, 0], ["O", "6h", 0.8455, 0.691, 0.25]], "relaxed_in": "r²SCAN", "starting_structure": "a calculated one from the Open Quantum Materials Database"}, "ground_state": {"method": "r²SCAN", "program": "dft", "energy_above_hull_meV_per_atom": 25, "magnetic_order": "none"}, "notes_on_the_results": {"notes": ["The gap of these bands, 1.79 eV, is well under HSE06's with spin–orbit coupling, 3.14, so their edges may be other states than the real ones, or have other shapes.", "The remaining notes are on the crystal's structure and ground state.", "The crystal lies 25 meV per atom above another structure of this formula, one built by analogy with a form of BaMnO₃, in space group P6_3cm."], "on_the_method": {"known_error": "We have no test on bands as narrow as its holes', whose masses depend strongly on the functional, and whose real carriers often hop as small polarons."}}, "run_times": {"this_property": ["r²SCAN single point with band energies, 2 runs (10 atoms, 80 k-points): 9 s (bands at 2 k-points) and 17 s (bands at 50 k-points) on 4 vCPUs (Intel Xeon).", "r²SCAN single point with band energies, 5 runs (10 atoms, 80 k-points): from 7 s (bands at 212 k-points) to 12 s (bands at 320 k-points) on 16 vCPUs (Intel Xeon), summing to 45 s.", "BoltzTraP2, band interpolation and Boltzmann transport (10 atoms, 6 bands, 723 irreducible k-points): 38 s on 4 vCPUs (Intel Xeon).", "Together these used 16 vCPU-minutes."]}}